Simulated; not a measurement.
{"formula": "LiBaAs", "space_group": "P-6m2", "property": "point defect", "of": {"defect": "Ba vacancy"}, "method": {"name": "HSE06 supercell at one k-point, with the atoms held where r²SCAN+rVV10 left them after a search in PBEsol, and corrected for its size", "program": "VASP 6.6.1, with our DFT code for the band gap and the permittivities, and pydefect 0.10.1 for the correction"}, "notes": ["Charges from +4 to −2 were calculated, in a supercell of 48 atoms whose images lie 11.9 Å apart. There, at one mean-value k-point, away from Γ, VASP relaxed 20 defect structures with PBEsol, and then, with r²SCAN+rVV10, the best at each charge that the defect held. A relaxation stops, often at its first step in the second functional, once it is predicted to gain under 4 meV more in the first or 8 meV in the second, and that gain is counted. One that runs out of steps may have up to 50 meV left. The size correction (after Kumagai and Oba) uses a static permittivity of 14 to 31 by axis.", "The remaining notes are on the crystal's structure and ground state.", "A real form can lie above another if it is made at high pressure or temperature. DFT can also misrank two forms, as r²SCAN puts rutile above anatase, and hcp Co above bcc."], "caution": "Some of these results are doubtful; see the notes after them.", "values": {"host_band_gap_eV": 1.22, "stable_charges": [2, -2], "further_charges_may_be_stable": true, "transition_levels": [{"charges": "+2/-2", "above_valence_band_eV": 0.15, "below_conduction_band_eV": 1.07}]}, "structure": {"cell": {"a": 4.506, "c": 4.571}, "sites": [["Li", "1a", 0, 0, 0], ["Ba", "1d", "1/3", "2/3", 0.5], ["As", "1e", "2/3", "1/3", 0]], "relaxed_in": "r²SCAN+rVV10", "starting_structure": "a calculated one from the Materials Project"}, "ground_state": {"method": "r²SCAN+rVV10", "program": "our DFT code", "energy_above_hull_meV_per_atom": 44, "magnetic_order": "none"}, "notes_on_the_results": {"notes": ["VASP then ran HSE06 on four of the defect's structures and on the perfect cell, with the atoms held. Those are the states that were stable in r²SCAN or might become so, and the hybrid hasn't tested any other charge. The valence-band top is the perfect cell's highest level, moved by r²SCAN's step from its k-point to the true top, and the gap of 1.2 eV is HSE06's by our DFT code.", "As the Fermi level rises through the gap, the defect's charge goes from +2 to −2. (+2/−2) lies 0.15 eV above the valence-band top and 1.07 eV below the conduction-band bottom. It takes more than one electron at once (negative U), and there the charge +1 lies 0.03 eV higher, 0 lies 0.01 eV higher and −1 lies 0.11 eV higher by a hydrogen-like estimate.", "Counting from the valence-band top, the study from r²SCAN+rVV10's energies, in the same gap, has (+2/−2) at 0.11 eV.", "At a charge of −2, its 6 nearest Li (at first 3.46 Å away) move about 0.25 Å inwards, and its 6 nearest As (at first 3.46 Å away) move about 0.15 Å outwards. At a charge of +2, one As atom nearby moves 3.2 Å, into the empty site, and then has 2 As at 2.57 Å and 4 Li at 2.58 to 2.91 Å.", "At a charge of 0 or above, the vacancy's holes can bond the anions around it in many ways. So further starting structures brought those anions together, or moved one towards the empty site. The most promising new structures, if any, were also relaxed in r²SCAN+rVV10, and count where it finds them clearly lower. A still lower one isn't ruled out. That near the valence-band top, and at so high a charge, (+2/−2) may not lie in the gap at all, given the error of the correction for the cell's size.", "At a charge of +2 it has in effect become As on Ba's site beside a vacancy of As. No barrier to that change was calculated, so a plain vacancy may persist, with other levels. Only the nearest neighbours are listed, so longer bonds may be left out.", "The remaining notes are on the crystal's structure and ground state.", "The crystal lies 44 meV per atom above another structure of this formula, one built by analogy with a form of LiBaP, in space group P6_3/mmc.", "At its size, the gap in r²SCAN+rVV10 is typically 20 to 40% too narrow, by our tests, and can be under half the real one."], "on_the_method": {"known_error": "This sort of defect wasn't checked systematically, but donors' levels deeper than 0.1 eV were 0.3 eV from measured ones on average, and anion vacancies' 0.5 eV."}}, "run_times": {"this_property": ["Our DFT code, r²SCAN single point, 2 runs (3 atoms): 7 s (5×5×5 k-mesh) and 7 s (8×8×8 k-mesh) on 4 vCPUs (AMD EPYC).", "Our DFT code, r²SCAN single point with band energies, 2 runs (3 atoms, 7×7×7 k-mesh): 7 s (bands at 3 k-points) and 11 s (bands at 133 k-points) on 4 vCPUs (AMD EPYC).", "Our DFT code, HSE06 single point with band energies (3 atoms, 6×6×6 k-mesh, bands at 1 k-point): 21 s on 16 vCPUs (AMD EPYC).", "Our DFT code, r²SCAN single point with band energies (3 atoms, 7×7×7 k-mesh, bands at 4 k-points): 8 s on 4 vCPUs (Intel Xeon).", "Our DFT code, r²SCAN DFPT Γ-point phonons, permittivity and Born charges with their ground state (3 atoms, 7×7×7 k-mesh, further k-points of its own for the field's response): 59 s on 4 vCPUs (Intel Xeon).", "pydefect, finite-size charge corrections, 27 runs: 2 to 3 s each on 4 vCPUs, summing to 58 s.", "Its runs, timed or not, include those on the perfect crystal, and the semilocal search for the defect's structures."]}}